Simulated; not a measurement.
{"formula": "Ti5VRh6", "space_group": "Immm", "property": "magnetic moments under pressure", "method": {"name": "r²SCAN, from cells of slightly less and more volume with the shape and atoms relaxed, at 0 K", "program": "dft", "known_error": "In our tests of r²SCAN on three strongly magnetic metals, the net moment's fall with pressure was within 12% of the measured one in two of them, but three times too small in YFe₂, and in 29 crystals whose d ln m/d ln V was 1 or more, another meta-GGA found no magnetic order in half, and typically differed by a factor of two in the rest."}, "notes": ["The remaining notes are on the crystal's structure and ground state.", "r²SCAN can give a metal moments that are too large, or that the real one lacks, and can choose the wrong order."], "structure": {"cell": {"a": 4.184, "b": 6.865, "c": 12.188}, "sites": [["Ti", "2a", 0, 0, 0], ["Ti", "4i", 0, 0, 0.3581], ["Ti", "4j", 0.5, 0, 0.1839], ["V", "2d", 0.5, 0, 0.5], ["Rh", "4h", 0, 0.2834, 0.5], ["Rh", "8l", 0, 0.2299, 0.1671]], "relaxed_in": "r²SCAN", "starting_structure": "a calculated one from the Alexandria database"}, "values": {"log_moment_slope_with_log_volume": 2.46, "hydrostatic_bulk_modulus_GPa": 204}, "ground_state": {"method": "r²SCAN", "program": "dft", "energy_above_hull_meV_per_atom": 0, "magnetic_order": "antiferromagnetic"}, "notes_on_the_results": {"notes": ["With 2% less and more volume (steps of 0.02 in ln V), and the shape and atoms relaxed, in the same magnetic order, the pressure changes by +4.25 and −3.89 GPa, which is a bulk modulus of 204 GPa. Each 1% of volume changes a by 0.36%, b by 0.27% and c by 0.36%.", "The integral of the spin density's size, which is 0.20 μB per atom, changes by −5.03% when squeezed and by +4.79% when stretched, so d ln m/d ln V is 2.46."]}, "run_times": {"this_property": ["r²SCAN relaxation in a fixed cell, 7 runs (24 atoms, 240 k-points, spin-polarised): from 69 s (3 steps) to 3.4 min (2 steps) on 16 vCPUs, summing to 14 min."]}}